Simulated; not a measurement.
{"formula": "SrOsO3", "space_group": "Pnma", "property": "magnetic ground state among collinear orders", "method": {"name": "r²SCAN", "program": "dft", "known_error": "On oxides and halides that come out as metals without a U in our tests, it told rightly whether a magnet has a net moment or is an antiferromagnet in 25 of 44, and gave moments to 32 of 38 that have no magnetic order. Its competing phases and elements may have used one too. Put on one zero, their energies agreed within 0.13 meV per atom in nine of ten, but about one magnetic run in fifty ended in another state."}, "notes": ["The moments are spins alone, and a site's is that within a sphere whose radius is about 0.4 of its atom's shortest bond. That holds only a third to three quarters of a 4d or 5d ion's spin.", "A label such as O1 counts that element's sites, in the structure's order.", "The values with spin–orbit coupling rest on a further run, with no atom moved and the spins started along c. All the others leave it out.", "A real form can lie above another if it is made at high pressure or temperature. DFT can also misrank two forms, as r²SCAN puts rutile above anatase, and hcp Co above bcc.", "Without a U, r²SCAN can turn an insulating oxide or halide with moments into a metal.", "The magnetic orders were compared without spin–orbit coupling, which is strong on Os, and can change which is lowest.", "r²SCAN can give a metal moments that are too large, or that the real one lacks, and can choose the wrong order."], "caution": "Some of these results are doubtful; see the notes after them.", "structure": {"cell": {"a": 5.563, "b": 7.905, "c": 5.608}, "sites": [["Sr", "4c", 0.0263, 0.25, 0.4964], ["Os", "4a", 0, 0, 0], ["O", "4c", 0.4957, 0.25, 0.5606], ["O", "8d", 0.2176, 0.5312, 0.7179]], "relaxed_in": "r²SCAN", "starting_structure": "a calculated one from the Materials Project"}, "values": {"magnetic_order": "ferromagnetic", "kind_of_order_is_decided_in_this_method": true, "net_moment_μB_per_formula_unit": 2.0, "magnetisation_T": 0.38, "site_moments_μB": {"Os": 0.99, "O1": 0.17, "O2": 0.17}, "spin_polarisation_at_fermi_level_percent": -90, "with_spin_orbit": {"sizes_of_spin_moments_μB": {"Os": 0.9, "O": 0.15}, "net_spin_moment_μB_per_formula_unit": 1.83}, "without_it_on_the_same_k_points": {"sizes_of_spin_moments_μB": {"Os": 0.99, "O": 0.17}, "net_spin_moment_μB_per_formula_unit": 2.0}, "list_of_orders": [{"order": "parallel spins", "energy_meV_per_magnetic_atom": 0}, {"order": "spins opposed in 1/6 of the Os–Os pairs at 3.95 Å and 2/5 at 5.58 Å", "energy_meV_per_magnetic_atom": 22}, {"order": "spins opposed in 1/3 of the Os–Os pairs at 3.95 Å and 2/5 at 5.58 Å", "energy_meV_per_magnetic_atom": 41}, {"order": "spins opposed in 1/3 of the Os–Os pairs at 3.95 Å and 3/5 at 5.58 Å", "energy_meV_per_magnetic_atom": 41}, {"order": "spins opposed in all of the Os–Os pairs at 3.95 Å and none at 5.58 Å (0.4 μB on Os)", "energy_meV_per_magnetic_atom": 169}]}, "measured": ["Measurements find no magnetic order (Shi et al., Journal of the American Chemical Society, 2013)."], "ground_state": {"method": "r²SCAN", "program": "dft", "energy_above_hull_meV_per_atom": 70}, "notes_on_the_results": {"notes": ["By their coarse meshes of k-points, the list's energies can be several meV off.", "The polarisation is averaged over about 0.1 eV, and is negative since it favours the minority spin.", "Another structure of this formula, one from Alexandria in space group C2/m, lies 68 meV per atom below the crystal.", "The pairs that O bridges at over 140° are Os–O–Os at 3.95 Å (160°).", "This is the lowest state found from 17 collinear starts. The list's distances and energies, per Os, are from rougher runs with fewer k-points, on the structure relaxed from parallel spins. With the two compared states relaxed and with the full k-points, the best other state lies 15.3 meV per Os higher. The best other state turns over less often than the simplest orders do, as with two layers up and two down. Against parallel spins, one of the simplest lies at +44 meV per Os with the full k-points, and any that had only a rougher run may lie lower. The list leaves out further states, from +43 up.", "The majority spin has a gap of 1.16 eV, with the Fermi level within 0.05 eV of its lower edge.", "Spin–orbit coupling takes the ground state's density of states at the Fermi level from 0.22 to 0.30 per eV per atom.", "By the formula's charges, its Os has four 5d electrons, and in an octahedron spin–orbit coupling usually leaves such an ion with no moment (J = 0). So the real crystal may well have no moments on Os, and no order of them. In our tests K₂OsBr₆ and Ba₂YIrO₆ kept their moments even with the coupling, though both are really non-magnetic (Warzanowski et al., doi:10.1103/PhysRevB.108.125120, 2023; and Hammerath et al., arXiv:1707.06027, 2017)."]}}